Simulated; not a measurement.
{"formula": "Zr4Co3In16", "space_group": "P4/mmm", "property": "orbital make-up of the electronic states", "method": {"name": "r²SCAN, with Löwdin's projections of the states", "program": "our DFT code", "known_error": "In our tests on 61 crystals, our DFT code and VASP agreed within 0.05 eV on a centre and 1 point on a share nine times in ten, but another choice of orbitals often changes a share by 10 to 60% of itself, and typically moves a centre by 0.1 eV, or by 0.3 for an early metal's d and 0.7 for a metal's p."}, "notes": ["Our DFT code projects the states on free atoms' orbitals, made orthogonal by Löwdin's method, and our own script averages over energy, so counts and shares are approximate.", "A shell's centre is the mean energy of the middle 80% of its filled states, over all its element's atoms, and its marks are the means around their 10% and 90% points. Its count includes its share of the bonds, so a formally empty shell has one too.", "Energies are from the Fermi level, and states are counted down to −12 eV, or −17 for Zr 4d, In 5s and In 5p. A shell may have gaps between its marks, so its centre is a mean and needn't be a level. Weight in a distant band can pull a mark far out, and the centre too.", "Densities of states are of both spins, and are converged to about 5%, except beside narrow peaks and in dips. Those at the Fermi level are averaged over about 0.1 eV, so beside a steep edge they take in its tail.", "The rest of the states lies in shells that aren't named, such as most elements' outer s, or in no orbital, as between the atoms. Most metals' empty p shells aren't projected on, so their neighbours' counts and shares take in part of that weight.", "These states are calculated without spin–orbit coupling, which would split In 5p.", "The remaining notes are on the crystal's structure and ground state.", "r²SCAN puts the magnetic metals Cr, Fe and Co too low in energy beside many of their compounds, so one that has been made can seem unstable, most of all where that element is among its competing phases."], "structure": {"cell": {"a": 6.386, "c": 11.832}, "sites": [["Zr", "4i", 0, 0.5, 0.1963], ["Co", "1a", 0, 0, 0], ["Co", "2e", 0, 0.5, 0.5], ["In", "2g", 0, 0, 0.2088], ["In", "2h", 0.5, 0.5, 0.1958], ["In", "4j", 0.2707, 0.2707, 0], ["In", "8r", 0.2516, 0.2516, 0.3791]], "relaxed_in": "r²SCAN", "starting_structure": "a guess, made by putting other elements into a known structure and scaling its cell"}, "values": {"filled_shells": {"Zr 4d": {"electrons_per_atom": 3.2, "centre_eV": -2.29, "lower_mark_eV": -5.7, "upper_mark_eV": -0.5}, "Co 3d": {"electrons_per_atom": 8.1, "centre_eV": -1.56, "lower_mark_eV": -2.9, "upper_mark_eV": -0.8}, "In 5s": {"electrons_per_atom": 1.0, "centre_eV": -6.32, "lower_mark_eV": -9.5, "upper_mark_eV": -2.8}, "In 5p": {"electrons_per_atom": 2.1, "centre_eV": -3.86, "lower_mark_eV": -8.1, "upper_mark_eV": -1.2}}, "states_at_the_fermi_level_per_eV_per_atom": 0.44, "mean_states_per_eV_per_atom_in_ranges_from_the_fermi_level": {"−1.5 to 0 eV": 0.69, "−0.3 to 0 eV": 0.38, "0 to 0.3 eV": 0.43, "0 to 1.5 eV": 0.74}, "shares_at_the_fermi_level_percent": {"Zr 4d": 41, "Co 3d": 25, "In 5p": 24, "In 5s": 6, "the rest": 4}, "states_at_the_fermi_level_per_eV_per_atom_of_its_element": {"Zr 4d": 1.03, "Co 3d": 0.84, "In 5s": 0.04, "In 5p": 0.15}}, "ground_state": {"method": "r²SCAN", "program": "our DFT code", "energy_above_hull_meV_per_atom": 124, "magnetic_order": "none"}, "notes_on_the_results": {"notes": ["Within 1.5 eV of the Fermi level the density of states, per eV and atom and averaged over about 0.1 eV, is highest (1.52) at −1.25 eV. It stays above half of that from −1.53 to −0.93 eV, which reaches beyond those 1.5 eV. Within 1.5 eV of the Fermi level it is lowest (0.27) at −0.55 eV."]}, "run_times": {"this_property": ["Our DFT code, r²SCAN single point with density of states (23 atoms, 108 k-points, 726-point k-mesh for the density of states): 1.7 min on 16 vCPUs (Intel Xeon)."]}}